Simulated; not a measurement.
{"formula": "C", "crystal": "diamond", "space_group": "Fd-3m", "property": "how much a point defect lowers the lattice thermal conductivity", "of": {"defect": "B between the atoms", "charge": 0, "unpaired_electrons": 1, "masses_amu": {"B": 10.8}, "1e20_per_cm3_as_percent_of_the_atoms": 0.056}, "series": ["Defects between the atoms in diamond, at a charge of 0, as scatterers of heat", "B between the atoms in diamond, at each charge, as a scatterer of heat", "B between the atoms in different crystals, at a charge of 0, as a scatterer of heat"], "method": {"programs": "VASP 6.6.1 for the forces, phono3py 4.13 for three-phonon scattering and the Boltzmann equation, FourPhonon 1.3 for four-phonon scattering, and our own scripts for the sum over the three lowest branches, isotope scattering (by Tamura's formula), relaxations, force constants and T-matrix", "steps": ["The defect's spin and starting structure were taken from a separate search of ours in VASP, among several structures. ", "It was relaxed in r²SCAN in supercells of 64 and 216 sites, and from r²SCAN's structure in HSE06 and in PBEsol in 64, each at that method's own lattice constants, with its spin held. Since one k-point can distort a defect in the small supercell, r²SCAN relaxed it there with 4 symmetric ones, and the force that one alone then leaves was taken out of the other two methods' relaxations. Its distances and stretching constants are given for the large supercell in r²SCAN, and for the small one in the other two. ", "In each of those, force constants were calculated for the guest and its first neighbours, and for any far-moved or spin-bearing atoms and their neighbours, by moves of ±0.02 Å, with symmetry used for equivalent atoms. In r²SCAN's small supercell that was done for the nearest 21 atoms, out to about the second neighbours, and every method takes the outer ones' part from there. HSE06 and PBEsol take the change from the small supercell to the large one from r²SCAN. Further out, to about 7 Å, the change in the force constants comes from the defect's strain and the pure crystal's third-order constants.", "Each phonon's rate of scattering is the T-matrix's, which holds to all orders for one defect in an endless crystal (after Mingo and others, 2010). It's averaged over the defect's orientations, multiplied by the concentration, and added to the phonon's other rates. A rate that is given for a frequency is a weighted mean over the phonons within about 12% of it, each scaled to it as the fourth power (or within about 20% and as the square, for the pure crystal's). So near a sharp resonance it can be far from the rate at that very frequency. Mass and bonds interfere, so their separate parts don't add up to the whole. A resonance here is a frequency at which one scattering channel's phase shift rises through an odd multiple of π/2, where that channel scatters as strongly as it can. It may be sharp or very broad, and is counted only if the shift goes on by at least 0.1π before it falls back. The shifts are found with the crystal's spectrum smoothed over about 0.2% of its highest frequency, so a resonance that needs a sharper feature of that spectrum, such as a flat band's edge, isn't counted. In 200 tests on coarser grids of frequencies and wavevectors, 96% gave the same result within 3%. In the others the lowest resonance moved by up to 60%, or was found on only one grid.", "The pure crystal was relaxed in each method, at 0 K and with no thermal expansion. HSE06's was relaxed in r²SCAN with the hybrid's change in the forces and stress added, as found in a supercell of 64 atoms.", "Its harmonic force constants come from moving each atom by ±0.02 Å, in r²SCAN in a supercell of 216 atoms. HSE06's and PBEsol's are those, plus the method's own difference from r²SCAN in 64 atoms. Each supercell has one k-point, away from Γ, and a cutoff of 420 eV.", "Its third- and fourth-order constants were fitted to the forces in small, randomly shaken supercells, in r²SCAN and in PBEsol. HSE06 has no fit of its own. It takes r²SCAN's, with the third order multiplied by 1.06, the ratio of the two methods' cubic forces in one shaken supercell.", "The conductivity is the lattice's alone, with three-phonon, four-phonon and natural isotope scattering, and is a mean over directions unless one is named. Relaxation times were summed over a mesh of 29,791 wavevectors, except in the three lowest branches, which our own script summed over 6,000 distinct ones that crowd towards Γ. There the three- and four-phonon rates are interpolated, with the three-phonon ones near Γ calculated on meshes two and four times as fine. For longer waves than were calculated, both are taken to fall as the square of the frequency. What the full solution of the Boltzmann equation adds to the relaxation times' result was taken from a mesh of 9,261 wavevectors, and the tunnelling between branches was added."], "known_error": "This method missed our pass mark against measurements at 300 K. For 11 impurities that give few free carriers, r²SCAN's added thermal resistivity is typically off by a factor of 1.6, either way, where the mark was 1.5. The worst three are off by 2.5 to 3, and the conductivity itself typically by 22%. Of 21 pairs of their samples that differ clearly, 15 are in the right order. A twelfth impurity gave no result. No interstitial is in that check. The change in the force constants is cut off beyond the nearest atoms, in every method alike. Against r²SCAN's own forces for a frozen sound wave, on ten dopants, that put the bonds' part of the scattering off by about 10% in the middle of the acoustic band, and by a typical factor of 1.5 (2.7 at worst) at the lowest frequencies tested, either way. Against published calculations of 12 defects, r²SCAN's added resistivity is within 40% for nine. For three shallow dopants it's about two to four times smaller than theirs, which we haven't explained."}, "structure": {"host": {"sites_in_r²SCAN": [["C", "8a", 0.125, 0.125, 0.125]], "origin_choice": 2, "starting_structure": "a measured one from the Crystallography Open Database"}, "the_guest's_place_in_r²SCAN_as_fractions_of_the_cell": [0.611, 0.123, 0.639], "nearby_atoms_in_r²SCAN_in_Å_from_the_guest_with_x_along_a_and_y_in_the_plane_of_a_and_b": [["B", 0.0, 0.0, 0.0], ["C", -0.92, 0.92, 0.89], ["C", 0.98, -0.88, 0.86], ["C", -0.87, -0.9, -0.97], ["C", 0.77, 0.94, -1.12], ["C", 1.15, 1.72, -0.07], ["C", 0.07, -1.77, 1.74], ["C", -1.73, -1.78, -0.06], ["C", -1.76, 0.01, 1.75], ["C", -1.77, 1.8, -0.04], ["C", -0.06, 1.8, 1.8], ["C", 0.04, -1.77, -1.84], ["C", -1.75, 0.0, -1.85], ["C", 1.87, 0.01, 1.74], ["C", 1.84, -1.77, -0.04], ["C", 1.82, 0.04, -1.84], ["C", -0.07, 1.81, -1.93]]}, "notes": {"on all the methods": ["These values are for this defect alone, spread at random, with no clusters or precipitates. The higher concentrations may be far more than the crystal can dissolve.", "Scattering by the defect's spin, or by its hopping between equivalent distortions, is left out.", "Spin–orbit coupling is left out.", "In r²SCAN, the added resistivity at 1e20 per cm³ changes by 0.88% without the finest mesh of wavevectors, by relaxation times, and by 0.4% if the second neighbours' own force constants come from the strain alone.", "In the small supercell, one k-point leaves a force of up to 0.20 eV/Å in r²SCAN on the structure that was relaxed with several. So the defect feels its periodic images strongly there, and the other methods' differences from r²SCAN are less sure.", "The pure crystal's own force constants and scattering rates were calculated once beforehand, in 65 core-hours, which the runs below leave out."]}, "run_times": ["r²SCAN relaxation in VASP, 2 runs (65 to 217 atoms): 477 to 675 s each on 32 vCPUs (AMD EPYC, Intel Xeon).", "r²SCAN relaxation in VASP (65 atoms): 54 s on 16 vCPUs (Intel Xeon).", "r²SCAN force constants in VASP, 2 runs (65 atoms): 1,137 to 1,365 s each on 16 vCPUs (AMD EPYC, Intel Xeon).", "the change in the force constants, and the supercell's stability, 8 runs: 1 to 2 s each on 4 vCPUs (AMD EPYC, Intel Xeon).", "r²SCAN force constants in VASP, 12 runs (217 atoms): 649 to 1,423 s each on 32 vCPUs (AMD EPYC, Intel Xeon).", "the T-matrix, and the Boltzmann equation in phono3py, 3 runs: 354 to 645 s each on 16 vCPUs (AMD EPYC).", "the scattering's phase shifts, for any resonances, 3 runs: 88 to 92 s each on 16 vCPUs (Intel Xeon).", "HSE06 relaxation in VASP (65 atoms): 390 s on 16 vCPUs (Intel Xeon).", "HSE06 single point, with the orbitals' phases, in VASP (65 atoms): 123 s on 16 vCPUs (AMD EPYC).", "HSE06 force constants in VASP, 2 runs (65 atoms): 2,263 to 2,933 s each on 16 vCPUs (AMD EPYC).", "PBEsol relaxation in VASP (65 atoms): 84 s on 16 vCPUs (Intel Xeon).", "PBEsol force constants in VASP (65 atoms): 880 s on 16 vCPUs (AMD EPYC)."]}